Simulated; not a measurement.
{"formula": "Sr2Au5Si3", "space_group": "Ibam", "property": "Mössbauer parameters", "of": {"nucleus": "197Au"}, "method": {"name": "r²SCAN", "program": "dft", "known_error": "Those of linear gold(I) were 11 to 38% too small, and those of square-planar gold(III) up to 1.9 mm/s off, most of all where the measured one is near zero."}, "notes": ["Spin–orbit coupling is left out, which can move the gradients at and beside Au. In our tests it moved some heavy elements' by next to nothing, and Bi's in Bi₂Se₃ by over half.", "Where the asymmetry is near 1, the signs and Vzz's axis say little.", "The line was fitted to shifts from −1.47 to +2.45 mm/s, so one outside that range may be further off."], "caution": "Some of these results are doubtful; see the notes after them.", "values": {"sites": {"Au1": {"isomer_shift_mm_per_s": null, "quadrupole_splitting_mm_per_s": -0.36, "Vzz_1e21_V_per_m2": -3.17, "asymmetry": 0.64, "Vzz_axis": "along a"}, "Au2": {"isomer_shift_mm_per_s": null, "quadrupole_splitting_mm_per_s": 1.51, "Vzz_1e21_V_per_m2": 13.7, "asymmetry": 0.51, "Vzz_axis": "at 82° to its shortest bond (to Si)"}, "Au3": {"isomer_shift_mm_per_s": null, "quadrupole_splitting_mm_per_s": 1.69, "Vzz_1e21_V_per_m2": 13.8, "asymmetry": 0.98}}}, "structure": {"cell": {"a": 10.279, "b": 12.767, "c": 6.301}, "sites": [["Sr", "8j", 0.2482, 0.3711, 0], ["Au", "4a", 0, 0, 0.25], ["Au", "8g", 0, 0.2357, 0.25], ["Au", "8j", 0.1339, 0.6094, 0], ["Si", "4b", 0.5, 0, 0.25], ["Si", "8j", 0.1287, 0.1224, 0]], "relaxed_in": "r²SCAN", "starting_structure": "a calculated one from the Alexandria database"}, "ground_state": {"method": "r²SCAN", "program": "dft", "energy_above_hull_meV_per_atom": 32, "magnetic_order": "none"}, "notes_on_the_results": {"notes": ["The parameters are for atoms at rest. Velocities are for the γ ray of 77.3 keV. The splitting has the sign of eQVzz, for the ground level's tabulated quadrupole moment Q of +547 mb (Stone, IAEA, INDC(NDS)-0833, 2021). A site's number counts its element's sites in the structure's order.", "At Au1 the isomer shift comes out as +2.68 mm/s.", "At Au1, a coarser mesh of k-points changes the quadrupole splitting by 0.02 mm/s.", "At Au2 the isomer shift comes out as +2.76 mm/s.", "At Au3 the isomer shift comes out as +4.39 mm/s.", "At Au3 the asymmetry is so near 1 that the quadrupole splitting and Vzz have no sign.", "By Löwdin's projections in the DFT code, Au1's d orbitals hold 9.58 electrons, and dxy + dx²−y² − (dxz + dyz)/2 − dz² is +0.01, with z along the axis of Vzz; Au2's d orbitals hold 9.65 electrons, and dxy + dx²−y² − (dxz + dyz)/2 − dz² is −0.05, with z along the axis of Vzz; Au3's d orbitals hold 9.56 electrons, and dxy + dx²−y² − (dxz + dyz)/2 − dz² is −0.07, with z along the axis of Vzz. These counts move charge from anions to cations, so they compare only between sites with like neighbours, and to about 0.03 electron. A positive imbalance makes Vzz more positive, but uneven p orbitals, which aren't counted, often outweigh it.", "The isomer shift is against a source in Pt, from the density at the nucleus by a straight line that is fitted to the measured shifts of 12 sites. It misses those by nearly a fifth of their range, so the shift isn't given as a value."]}, "run_times": {"this_property": ["r²SCAN single point with electric field gradients (20 atoms, 540 k-points): 5.8 min on 4 vCPUs (Intel Xeon).", "r²SCAN single point with electric field gradients on a coarser k-mesh as a check (20 atoms, 256 k-points): 96 s on 4 vCPUs (Intel Xeon).", "r²SCAN single point (20 atoms, 256 k-points): 56 s on 16 vCPUs (Intel Xeon).", "Together these used 45 vCPU-minutes."]}}